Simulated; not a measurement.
{"formula": "BaYAgTeSe2", "space_group": "Cmcm", "property": "spin–orbit splittings at the band edges", "method": {"name": "r²SCAN with spin–orbit coupling", "program": "dft", "known_error": "In our tests on 11 semiconductors with no atom heavier than tellurium, r²SCAN's split-off energies were typically 5% under the measured ones (in Carrier and Wei, arXiv:cond-mat/0403409), while its gaps are usually too narrow, and its spin splittings have had only one test against measurement (Sakano et al., arXiv:1205.3005)."}, "notes": ["The bands, and so the gap, were made self-consistent with spin–orbit coupling, with no atom moved.", "The crystal has an inversion, which with time reversal keeps every level twofold, so no band's spins are split.", "Coordinates of k are in the reciprocal axes of the conventional cell.", "The remaining notes are on the crystal's structure and ground state.", "r²SCAN+rVV10 puts Cu's and Ag's filled d levels too high, so such a compound's gap is typically 0.6 to 1.1 eV too narrow, and can close.", "With spin–orbit coupling a gap in r²SCAN+rVV10 is usually too narrow, so it needn't be nearer the real one than the gap without."], "caution": "Some of these results are doubtful; see the notes after them.", "values": {"r²SCAN_gap_without_the_coupling_eV": 1.31, "r²SCAN_gap_with_the_coupling_eV": 1.18, "valence_top_at": "Γ", "conduction_bottom_at": "zone-boundary point k = (0, 1, 0)", "valence_spin_splitting_meV": 0, "valence_spin_splitting_coefficient_α_eV_Å": 0, "conduction_spin_splitting_meV": 0, "conduction_spin_splitting_coefficient_α_eV_Å": 0}, "structure": {"cell": {"a": 4.293, "b": 14.589, "c": 11.178}, "sites": [["Ag", "4c", 0, 0.4723, 0.25], ["Ba", "4c", 0, 0.772, 0.25], ["Y", "4a", 0, 0, 0], ["Te", "4c", 0, 0.0909, 0.25], ["Se", "8f", 0, 0.3703, 0.0561]], "relaxed_in": "r²SCAN+rVV10", "starting_structure": "a calculated one from the Open Quantum Materials Database"}, "ground_state": {"method": "r²SCAN+rVV10", "program": "dft", "energy_above_hull_meV_per_atom": 68, "magnetic_order": "none"}, "notes_on_the_results": {"notes": ["Without the coupling, the valence edge at Γ has three levels within 588 meV. With it, the second pair of levels there lies 281 meV lower than the first, and the third 824 meV lower. The closest fit to one threefold level has a split-off energy of 488 meV. That doesn't count as a value, since levels so far apart may be unrelated, and fit by chance.", "Without the coupling, the conduction edge isn't a threefold level that lies clear of the other bands, so it gets no split-off energy."]}, "run_times": {"this_property": ["r²SCAN single point, 2 runs (12 atoms): 10 s (24 k-points) and 21 s (120 k-points) on 4 vCPUs (AMD EPYC).", "r²SCAN single point with band energies, 2 runs (12 atoms, 24 k-points): 11 s (bands at 8 k-points) and 25 s (bands at 52 k-points) on 4 vCPUs (AMD EPYC).", "r²SCAN+SOC single point with band energies (12 atoms, 24 k-points, with a search for the band edges over many further k-points): 23 s on 16 vCPUs (AMD EPYC).", "Together these used 11 vCPU-minutes."]}}